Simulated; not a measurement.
{"formula": "Sr3Hg2", "space_group": "P4/mbm", "property": "surface energy and work function", "of": {"face": "(1 0 0)", "terminations": ["Sr, with Hg at 1.23 Å beneath it as cut", "Hg, with Sr at 0.15 Å beneath it as cut"]}, "method": {"name": "r²SCAN on a slab", "program": "dft", "known_error": "In our r²SCAN tests, work functions were 0.2 eV too low on average and up to 0.7 (37 faces of 16 crystals), and five elements' mean surface energies within 21% of measurement; compounds' are untested."}, "notes": ["The surface stress is rough: in our test on one face of a metal, it went from 0.8 to 1.9 N/m with the mesh and the thickness.", "The cut breaks 14.7 Sr–Hg (3.44 to 3.49 Å), 12.2 Sr–Sr (3.92 to 4.07 Å) and 2.4 Hg–Hg (3.49 Å) bonds per nm², for the two new faces together.", "The slab's two sides differ, so its energy and stress are their means, and any pair of numbers is in the order of the terminations.", "The slab is bare and stoichiometric. A learned potential (PET-OMat) chose its cut and starting positions, from which r²SCAN relaxed it, with its middle held. A reconstruction may have been missed, and no other thickness was tried.", "The values leave out spin–orbit coupling."], "structure": {"cell": {"a": 8.89, "c": 4.604}, "sites": [["Sr", "2a", 0, 0, 0], ["Sr", "4h", 0.1561, 0.6561, 0.5], ["Hg", "4g", 0.3613, 0.8613, 0]], "relaxed_in": "r²SCAN", "starting_structure": "a calculated one from the Materials Project", "slab": {"atoms": 20, "thickness_A": 17.8, "surface_cell": {"a": 4.6, "b": 8.89, "gamma": 90.0}}}, "values": {"mean_surface_energy_J_per_m2": 0.51, "work_function_eV": [2.53, 2.73], "mean_tensile_surface_stress_averaged_over_directions_N_per_m": 0.5, "outer_atoms_move_out_from_slab_middle_A": [{"Sr": 0.11}, {"Hg": -0.25}]}, "ground_state": {"method": "r²SCAN", "program": "dft", "energy_above_hull_meV_per_atom": 5, "magnetic_order": "none"}, "notes_on_the_results": {"notes": ["Another cut of this face gives 0.5 J/m²."]}, "run_times": {"this_property": ["The learned potential PET-OMat, first guess at the structure, which DFT may not use (10 atoms): 12 s on 4 vCPUs (AMD EPYC).", "The learned potential PET-OMat, screening and relaxations of candidate slabs, 4 runs (at most 112 atoms): from 28 s (1 face) to 1.9 min (11 faces) on 16 vCPUs, summing to 4.0 min.", "r²SCAN relaxation in a fixed cell, 5 runs (cell with vacuum): from 31 s (20 atoms, 24 k-points, 4 steps) to 89 s (40 atoms, 16 k-points, 5 steps) on 16 vCPUs (AMD EPYC), summing to 4.5 min.", "r²SCAN single point, 7 runs: from 16 s (10 atoms, 672 k-points) to 93 s (40 atoms, 24 k-points, cell with vacuum) on 16 vCPUs (AMD EPYC), summing to 5.7 min.", "r²SCAN single point, 2 runs (10 atoms): 47 s (660 k-points) and 50 s (576 k-points) on 4 vCPUs (AMD EPYC).", "Together these used 3.9 vCPU-hours.", "These runs were for 5 cuts of its faces together."]}}